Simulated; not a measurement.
{"formula": "Ba5As3", "space_group": "P6_3/mcm", "property": "surface energy and band edges", "of": {"face": "(1 0 -1 0)", "terminations": ["Ba, with Ba at 0.62 Å and As at 1.11 Å beneath it as cut", "BaAs, with Ba at 2.11 Å beneath it as cut"]}, "method": {"name": "r²SCAN+rVV10 on a slab", "program": "dft"}, "notes": ["The cut breaks 11.1 Ba–As (3.27 to 3.48 Å) bonds per nm², for the two new faces together.", "The slab's two sides differ, so its energy and stress are their means, and any pair of numbers is in the order of the terminations.", "The slab is bare and stoichiometric. A learned potential (PET-OMat) chose its cut.", "The remaining notes are on the crystal's structure and ground state.", "r²SCAN+rVV10 can choose the wrong magnetic order, or give one to a crystal that really has none."], "caution": "Some of these results are doubtful; see the notes after them.", "values": {"mean_surface_energy_J_per_m2": null, "ionisation_energy_eV": null, "electron_affinity_eV": null}, "structure": {"cell": {"a": 9.472, "c": 7.598}, "sites": [["Ba", "4d", "1/3", "2/3", 0], ["Ba", "6g", 0.2574, 0, 0.25], ["As", "6g", 0.6079, 0, 0.25]], "relaxed_in": "r²SCAN+rVV10", "starting_structure": "a calculated one from the Materials Project", "slab": {"atoms": 96, "thickness_A": 24.6, "surface_cell": {"a": 9.47, "b": 15.2, "gamma": 90.0}}}, "ground_state": {"method": "r²SCAN+rVV10", "program": "dft", "energy_above_hull_meV_per_atom": 0, "magnetic_order": "ferromagnetic", "kind_of_order_is_decided_in_this_method": false}, "notes_on_the_results": {"notes": ["As cut, the slab has an electric field inside, from a polar cut or from charge that passes between its sides, and it wasn't relaxed. Another termination of this face needn't have one. Such a field tilts a slab's levels, and makes its energy depend on its thickness. So its figures are unreliable, and none is given as a value.", "The remaining notes are on the crystal's structure and ground state.", "The magnetic order is undecided, since a rougher run with opposed spins, which are slight within the atomic spheres, ended near or below parallel spins and wasn't followed up.", "In r²SCAN+rVV10, a gap as narrow as this crystal's is often half the real one, or less."], "on_the_method": {"known_error": "None applies, since it gives no value."}}, "run_times": {"this_property": ["The learned potential PET-OMat, first guess at the structure, which DFT may not use (16 atoms): 9 s on 4 vCPUs (AMD EPYC).", "The learned potential PET-OMat, screening and relaxations of candidate slabs, 4 runs (at most 96 atoms): from 75 s (1 face) to 7.0 min (12 faces) on 16 vCPUs, summing to 12 min.", "r²SCAN+rVV10 single point, 20 runs (spin-polarised): from 21 s (16 atoms, 63 k-points) to 4.2 min (48 atoms, 30 k-points, cell with vacuum) on 16 vCPUs (AMD EPYC), summing to 33 min.", "r²SCAN+rVV10 single point (16 atoms, 45 k-points, spin-polarised): 29 s on 4 vCPUs (AMD EPYC).", "r²SCAN+rVV10 single point, 4 runs (spin-polarised, cell with vacuum): from 4.0 min (96 atoms, 24 k-points) to 7.5 min (80 atoms, 32 k-points) on 32 vCPUs (AMD EPYC), summing to 20 min.", "r²SCAN+rVV10 relaxation in a fixed cell, 11 runs (spin-polarised, cell with vacuum): from 39 s (32 atoms, 16 k-points, 2 steps) to 8.0 min (80 atoms, 6 k-points, 5 steps) on 16 vCPUs (AMD EPYC), summing to 32 min.", "r²SCAN+rVV10 relaxation in a fixed cell (80 atoms, 15 k-points, spin-polarised, cell with vacuum, 4 steps): 6.2 min on 32 vCPUs (AMD EPYC).", "HSE06 single point with band energies, 2 runs (16 atoms, 3×3×3 k-mesh, spin-polarised): 94 s (bands at 3 k-points) and 1.8 min (bands at 4 k-points) on 16 vCPUs (AMD EPYC).", "r²SCAN+rVV10 single point with band energies, 2 runs (16 atoms, bands at 1 k-point, spin-polarised): 24 s (3×3×3 k-mesh) and 32 s (36 k-points) on 4 vCPUs (AMD EPYC).", "HSE06 single point, unfinished (32 atoms, 9 k-points, spin-polarised, cell with vacuum): 5.0 h on 16 vCPUs (AMD EPYC).", "HSE06 single point, 2 runs (32 atoms, 6 k-points, spin-polarised, cell with vacuum): 34 to 43 min each on 32 vCPUs (AMD EPYC).", "Together these used 156 vCPU-hours.", "These runs were for 6 cuts of its faces together."]}}